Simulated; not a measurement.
{"formula": "Y5Mg24", "space_group": "I-43m", "property": "electric field gradients and quadrupole couplings", "method": {"name": "r²SCAN", "program": "dft", "known_error": "In our tests on 74 crystals, none a known magnet or with a U, 83 quadrupole couplings lay typically 10% from the measured ones, but small ones can be far off, and in four salts with nearly degenerate d orbitals Fe's Mössbauer splittings were mostly 1.6 to 3 times too large."}, "notes": ["The gradients are for atoms at rest. Vzz is the tensor's principal value of largest size. A coupling is the size of eQVzz/h, for the isotope's tabulated quadrupole moment Q (Stone, IAEA, INDC(NDS)-0833, 2021). A site's number counts its element's sites in the structure's order.", "The gradients are those of the magnetic state, whose order, uneven filling of the orbitals or slight distortion can give a site a gradient or an asymmetry that the structure's symmetry forbids. Where it makes a site's atoms differ, the largest is given. An NQR line leaves out the hyperfine field of that order, which would split it."], "caution": "Some of these results are doubtful; see the notes after them.", "structure": {"cell": {"a": 11.255}, "sites": [["Y", "2a", 0, 0, 0], ["Y", "8c", 0.1876, 0.1876, 0.1876], ["Mg", "24g", 0.09, 0.09, 0.7189], ["Mg", "24g", 0.1438, 0.1438, 0.4683]], "relaxed_in": "r²SCAN", "starting_structure": "a calculated one from the Materials Project"}, "values": {"sites": {"Y1": {"Vzz_1e21_V_per_m2": 0.0}, "Y2": {"Vzz_1e21_V_per_m2": null}, "Mg1": {"Vzz_1e21_V_per_m2": -0.88, "asymmetry": 0.8, "Vzz_axis": "along ⟨111⟩", "isotope": "25Mg", "quadrupole_coupling_size_MHz": 4.25, "highest_NQR_line_MHz": 1.16}, "Mg2": {"Vzz_1e21_V_per_m2": -0.58, "asymmetry": 0.4, "Vzz_axis": "at 29° to its shortest bond (to Mg)", "isotope": "25Mg", "quadrupole_coupling_size_MHz": 2.81, "highest_NQR_line_MHz": 0.818}}}, "ground_state": {"method": "r²SCAN", "program": "dft", "energy_above_hull_meV_per_atom": 10, "magnetic_order": "ferromagnetic", "kind_of_order_is_decided_in_this_method": false}, "notes_on_the_results": {"notes": ["In 10²¹ V/m², Vzz comes out as −0.14 (asymmetry 0.00) at Y2. That isn't given as a value, since it changes much with the k-points.", "Where the asymmetry is near 1, Vzz's sign and axis say little.", "The remaining notes are on the crystal's structure and ground state.", "The magnetic order is undecided, since the lowest states are too close to rank with confidence. DFT often gives a metal weak moments that the real one lacks, so this one's may not be real."]}, "run_times": {"this_property": ["r²SCAN single point with electric field gradients, 2 runs (29 atoms, spin-polarised): 62 s (5×5×5 k-mesh) and 2.0 min (6×6×6 k-mesh) on 16 vCPUs (AMD EPYC)."]}}